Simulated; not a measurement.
{"formula": "Li2TlInF6", "space_group": "R-3", "property": "band gap", "method": {"name": "HSE06, without phonons or spin–orbit coupling, but for the values that name the coupling", "program": "dft"}, "notes": ["The change that spin–orbit coupling makes to the gap is from HSE06 made self-consistent with it.", "In our tests on five halides of Tl or Pb, HSE06's gap with the coupling was 0.4 to 1.0 eV narrower than the measured one.", "Coordinates of k are in the reciprocal axes of the conventional cell."], "caution": "The crystal's structure or ground state is in some doubt; see the notes after the results.", "values": {"band_gap_eV": 5.76, "gap_type": "indirect", "valence_top_at": "zone-boundary point k = (0, 0.5, 1)", "conduction_bottom_at": "zone-boundary point k = (0, 0, 1.5)", "least_direct_gap_eV": 6.11, "least_direct_gap_at": "zone-boundary point k = (0, 0, 1.5)", "band_gap_with_spin_orbit_eV": 5.62, "least_direct_gap_with_spin_orbit_eV": 5.97}, "structure": {"cell": {"a": 5.757, "c": 15.638}, "sites": [["Li", "6c", 0, 0, 0.2689], ["Tl", "3a", 0, 0, 0], ["In", "3b", 0, 0, 0.5], ["F", "18f", 0.0112, 0.4256, 0.0874]], "relaxed_in": "r²SCAN", "starting_structure": "a calculated one from the Alexandria database"}, "ground_state": {"method": "r²SCAN", "program": "dft", "energy_above_hull_meV_per_atom": 60, "band_gap_eV": 4.95, "band_gap_with_spin_orbit_eV": 4.8, "magnetic_order": "none"}, "notes_on_the_results": {"notes": ["The remaining notes are on the crystal's structure and ground state.", "Started from a learned potential's guess instead, DFT relaxes the crystal into another form, with space group R-3 and 15.75 Å³ per atom, which is 19 meV per atom lower, and which the energy above the hull doesn't count."], "on_the_method": {"known_error": "In our tests on ten ionic halides to which it gave 4 to 6 eV, HSE06 was 1.1 to 2.6 eV narrower than the measured band gap."}}, "run_times": {"this_property": ["HSE06 single point with band energies, 2 runs (10 atoms, bands at 2 k-points): 7 s (50 k-points) and 15 s (3×3×3 k-mesh) on 16 vCPUs.", "HSE06+SOC single point with band energies (10 atoms, 3×3×3 k-mesh, bands at 2 k-points): 82 s on 16 vCPUs (Intel Xeon).", "Together these used 28 vCPU-minutes."]}}